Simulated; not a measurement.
{"formula": "TiFeRhAl", "space_group": "F-43m", "property": "point defect", "of": {"defect": "B on Al's site"}, "method": {"name": "r²SCAN supercell at one k-point, searched from several starting structures in PBEsol, corrected for its size, and set against HSE06's band edges", "program": "VASP 6.6.1, with our DFT code for the band edges and the permittivity, and pydefect 0.10.1 for the correction"}, "notes": ["An electron that might trap itself beside it wasn't sought. Only the nearest neighbours are listed, so longer bonds may be left out. HSE06 may make the gap of a non-magnetic compound of Fe far too wide, as it does pyrite's by over 1 eV, so levels may lie nearer one edge or both than is given. The edges' error also passes into the formation energies of charged states, and of those with a shallow or localised carrier.", "The remaining notes are on the crystal's structure and ground state.", "In an intermetallic compound, boride, carbide or silicide of a transition metal, the gap in r²SCAN can be too wide as well as too narrow."], "caution": "Some of these results are doubtful; see the notes after them.", "structure": {"cell": {"a": 5.924}, "sites": [["Ti", "4a", 0, 0, 0], ["Fe", "4c", 0.25, 0.25, 0.25], ["Rh", "4d", 0.75, 0.75, 0.75], ["Al", "4b", 0.5, 0.5, 0.5]], "relaxed_in": "r²SCAN", "starting_structure": "a calculated one from the Open Quantum Materials Database"}, "values": {"host_band_gap_eV": 1.29, "stable_charges": [0], "transition_levels": [], "formation_energy_with_fermi_level_at_valence_band_top_eV": {"0": 3.17}, "formation_energy_with_fermi_level_in_mid_gap_eV": 3.17, "growth_for_these_energies": {"favours_the_defect": "most", "chemical_potentials_from_elements_at_0_K_eV": {"B": -1.42, "Al": -0.85}, "in_equilibrium_with": ["solid RhAl from the Materials Project", "solid TiFe₂ (structure by analogy)", "solid Rh₂TiAl from OQMD", "solid TiB₂ from the Materials Project"]}}, "ground_state": {"method": "r²SCAN", "program": "our DFT code", "energy_above_hull_meV_per_atom": 0, "magnetic_order": "none"}, "notes_on_the_results": {"notes": ["Charges from +2 to −2 were calculated, in a supercell of 64 atoms whose images lie 10.3 Å apart. There, at one mean-value k-point, away from Γ, VASP relaxed 14 defect structures with PBEsol, and then, with r²SCAN, the best at each charge that the defect held. A relaxation stops, often at its first step in the second functional, once it is predicted to gain under 4 meV more in the first or 8 meV in the second, and that gain is counted. One that runs out of steps may have up to 50 meV left. The size correction (after Kumagai and Oba) uses a static permittivity of 54. Across a direct gap of only 0.40 eV that permittivity may be too large, and so the correction too small.", "Aligned by the mean electrostatic potential, HSE06's valence-band top lies 0.39 eV below r²SCAN's, and its conduction-band bottom 0.53 eV above r²SCAN's, whose gap is 0.37 eV with the supercell's settings. Unless it is said below, a deep level stays put while those edges move, so its depth changes by that edge's shift.", "The defect is neutral at every Fermi level, with no level in the gap.", "At a charge of 0, it has 4 Fe at 2.49 Å, 4 Rh at 2.50 Å and 6 Ti at 2.93 Å, where Al had 4 Fe at 2.57 Å, 4 Rh at 2.57 Å and 6 Ti at 2.96 Å."], "on_the_method": {"known_error": "This sort of defect wasn't checked systematically, but donors' levels deeper than 0.1 eV were 0.4 eV from measured ones on average, and anion vacancies' 0.6 eV; formation energies were 0.5 eV off for Schottky and Frenkel pairs, nearly all in halides, and a like calculation of neutral oxygen vacancies was 0.8 eV off."}}, "run_times": {"this_property": ["Our DFT code, r²SCAN single point (4 atoms, 6×6×6 k-mesh): 3 s on 4 vCPUs (AMD EPYC).", "Our DFT code, HSE06 single point with band energies (4 atoms, 7×7×7 k-mesh, bands at 3 k-points): 51 s on 16 vCPUs (Intel Xeon).", "Our DFT code, r²SCAN single point with band energies (4 atoms, 7×7×7 k-mesh, bands at 4 k-points): 7 s on 4 vCPUs (Intel Xeon).", "Our DFT code, r²SCAN DFPT Γ-point phonons, permittivity and Born charges with their ground state (4 atoms, 9×9×9 k-mesh, 14×14×14 k-mesh for the density and further k-points of its own for the field's response): 73 s on 4 vCPUs (AMD EPYC).", "pydefect, finite-size charge corrections, 12 runs: 2 to 3 s each on 4 vCPUs (AMD EPYC), summing to 26 s.", "Its runs, timed or not, include those on the perfect crystal, and any on an element, but not those behind its hull of competing phases."]}}